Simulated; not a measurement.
{"formula": "Eu3YV4O16", "space_group": "C222", "property": "effective masses", "method": {"name": "r²SCAN without spin–orbit coupling or phonons, as the bare bands' conductivity masses, averaged over each edge's carriers at 300 K", "program": "The DFT code and BoltzTraP2 26.3.1"}, "notes": ["A carrier's mass is the harmonic mean over directions.", "The distance to the next band is the least at one k-point, among the states within 0.1 eV of the edge.", "A density-of-states mass is that of one band with both spins which would hold as many carriers.", "Spin–orbit coupling on its heavy atoms can change the masses markedly.", "The moments are held in their order, which a real crystal may have lost at 300 K. Another order, even of nearly the same energy, can halve or double a heavy mass.", "Values are capped at 50 mₑ. A heavier mass is only rough, and the interpolation's noise can make it far too light.", "The calculated cell is nearly 2 copies of a smaller one. That folds the bands, so the next band can be the same one, brought from another wavevector.", "The remaining notes are on the crystal's structure and ground state.", "r²SCAN puts Eu's filled 4f levels too high, which narrows the gap of a compound of divalent Eu or closes it, and its volume can be 5% too small. It also binds trivalent Eu too weakly, by about 0.6 eV for each Eu atom beyond its usual error, in our test against measurement.", "Beside the open 4f shell of trivalent Ce, Eu or Yb, the gap in r²SCAN usually opens at the 4f levels, and was 4 to 8 times too narrow in our tests on five oxides.", "r²SCAN can choose the wrong magnetic order, or give one to a crystal that really has none."], "caution": "Some of these results are doubtful; see the notes after them.", "values": {"electron_mass_mₑ": 49, "electron_masses_by_direction_mₑ": {"along a": 19, "along b": "over 50", "along c": "over 50"}, "electron_density_of_states_mass_mₑ": 15, "effective_density_of_conduction_states_at_300_K_per_cm3": 1.4e+21, "distance_to_the_next_conduction_band_of_its_spin_eV": 0.04, "distance_to_the_conduction_bottom_of_the_other_spin_eV": 2.6, "hole_mass_mₑ": 17, "hole_masses_by_direction_mₑ": {"along a": 10, "along c": 23, "along b": 27}, "hole_density_of_states_mass_mₑ": 11, "effective_density_of_valence_states_at_300_K_per_cm3": 8.9e+20, "distance_to_the_next_valence_band_of_its_spin_eV": 0.0, "distance_to_the_valence_top_of_the_other_spin_eV": 0.26}, "structure": {"cell": {"a": 6.341, "b": 10.188, "c": 10.226}, "sites": [["Eu", "2a", 0, 0, 0], ["Eu", "4k", 0.25, 0.25, 0.2515], ["Y", "2c", 0.5, 0, 0.5], ["V", "2b", 0, 0.5, 0], ["V", "2d", 0, 0, 0.5], ["V", "4k", 0.25, 0.25, 0.7467], ["O", "8l", 0.0801, 0.3431, 0.6561], ["O", "8l", 0.0783, 0.1591, 0.8381], ["O", "8l", 0.1718, 0.4091, 0.0911], ["O", "8l", 0.1741, 0.0906, 0.4101]], "relaxed_in": "r²SCAN", "starting_structure": "a guess, made by putting other elements into another crystal's structure, and relaxing or resizing it with learned potentials"}, "ground_state": {"method": "r²SCAN", "program": "dft", "energy_above_hull_meV_per_atom": 1, "magnetic_order": "ferromagnetic", "kind_of_order_is_decided_in_this_method": false}, "notes_on_the_results": {"notes": ["Electrons: 18.7 mₑ along a, 150 along b and 1400 along c, with a harmonic mean of 49.3. Their density-of-states mass, that of one band with both spins which would hold as many carriers as all their valleys do, is 14.7 mₑ. At the edge's own wavevector, the next band of its spin lies 0.06 eV higher. Among the states within 0.1 eV of the edge, that vertical distance falls to about 0.04 eV. The other spin's edge lies about 2.60 eV higher.", "The gap of these bands, 0.60 eV, is well under HSE06's, 3.46, so their edges may be other states than the real ones, or have other shapes.", "The remaining notes are on the crystal's structure and ground state.", "Its Eu has a moment of about 6 μB, which marks it as trivalent, or nearly so. The real trivalent ion has no moment in its ground state, since its orbital moment, which is left out here, cancels its spin. r²SCAN also puts its one empty majority-spin 4f level at or just above the Fermi level, which closes any real gap or makes it far too narrow.", "The magnetic order is undecided, since the lowest states are too close to rank with confidence."], "on_the_method": {"known_error": "We have no test on magnets or on bands as narrow as its electrons' and holes', whose masses depend strongly on the functional, and whose real carriers often hop as small polarons."}}, "run_times": {"this_property": ["r²SCAN single point with band energies, 7 runs (24 atoms, 120 k-points, spin-polarised): from 32 s (bands at 40 k-points) to 3.1 min (bands at 160 k-points) on 16 vCPUs, summing to 13 min.", "BoltzTraP2, band interpolation and Boltzmann transport (24 atoms, 19 bands, 182 irreducible k-points): 5 s on 4 vCPUs (Intel Xeon).", "Together these used 3.5 vCPU-hours."]}}